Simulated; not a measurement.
{"formula": "NiPtHfO6", "space_group": "P4_2nm", "property": "band gap and magnetic moments under pressure", "method": {"name": "r²SCAN+U (U = 2.4 eV on Ni), from cells of slightly less and more volume with the shape and atoms relaxed, at 0 K", "program": "dft", "known_error": "In our tests of r²SCAN on nine mostly stiff crystals without moments, the gap's dE/d ln V was on average 1.0 eV from the measured one and its dE/dP 7 meV per GPa, though a soft crystal's error per GPa can be many times that, and those tests say nothing of a magnet's slopes."}, "notes": ["The remaining notes are on the crystal's structure and ground state.", "With spin–orbit coupling a gap in r²SCAN+U is usually too narrow, so it needn't be nearer the real one than the gap without.", "The magnetic orders were compared without spin–orbit coupling, which is strong on Pt, and can change which is lowest.", "r²SCAN+U can choose the wrong magnetic order, or give one to a crystal that really has none."], "caution": "Some of these results are doubtful; see the notes after them.", "structure": {"cell": {"a": 4.652, "c": 9.34}, "sites": [["Ni", "2a", 0, 0, 0], ["Pt", "2a", 0, 0, 0.3356], ["Hf", "2a", 0, 0, 0.6661], ["O", "4c", 0.1886, 0.1886, 0.1727], ["O", "4c", 0.1979, 0.1979, 0.4954], ["O", "4c", 0.2088, 0.2088, 0.8342]], "relaxed_in": "r²SCAN+U (U = 2.4 eV on Ni)", "starting_structure": "a calculated one from the Alexandria database"}, "values": {"gap_slope_with_pressure_meV_per_GPa": null, "gap_slope_with_log_volume_eV": null, "least_direct_gap_slope_with_log_volume_eV": null, "log_moment_slope_with_log_volume": 2.66, "hydrostatic_bulk_modulus_GPa": 166}, "ground_state": {"method": "r²SCAN+U", "program": "dft", "energy_above_hull_meV_per_atom": 128, "band_gap_eV": 0.12, "band_gap_with_spin_orbit_eV": 0.0, "magnetic_order": "antiferromagnetic"}, "notes_on_the_results": {"notes": ["With 1% less and more volume (steps of 0.01 in ln V), and the shape and atoms relaxed, in the same magnetic order, the pressure changes by +1.68 and −1.65 GPa, which is a bulk modulus of 166 GPa. Each 1% of volume changes a by 0.41% and c by 0.17%.", "The r²SCAN+U gap changes by −49 meV when squeezed and by +27 meV when stretched. Those make no single slope. The squeezed side alone gives a dE/d ln V of 4.87 eV and the stretched side 2.68, and neither counts as a result.", "The least direct gap changes by −11 meV when squeezed and by +25 meV when stretched. Those make no single slope. The squeezed side alone gives a dE/d ln V of 1.11 eV and the stretched side 2.50, and neither counts as a result.", "The integral of the spin density's size, which is 0.33 μB per atom, changes by −2.85% when squeezed and by +2.47% when stretched, so d ln m/d ln V is 2.66.", "Spin–orbit coupling closes the gap in r²SCAN+U, so these values, which leave it out, may be far off.", "The remaining notes are on the crystal's structure and ground state.", "The crystal has moments on Pt, which has no U, and in our tests on such compounds so narrow a gap in r²SCAN+U was typically a seventh of HSE06's."]}, "run_times": {"this_property": ["r²SCAN+U relaxation in a fixed cell, 5 runs (36 atoms, 100 k-points, spin-polarised): from 55 s (2 steps) to 2.8 min (4 steps) on 16 vCPUs, summing to 7.6 min.", "r²SCAN+U single point with band energies, 3 runs (36 atoms, 100 k-points, spin-polarised): from 98 s (bands at 37 k-points) to 2.8 min (bands at 63 k-points) on 16 vCPUs (Intel Xeon), summing to 6.3 min.", "Together these used 3.7 vCPU-hours."]}}